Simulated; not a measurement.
{"formula": "AuV3O9", "space_group": "C2/c", "property": "large polarons", "method": {"name": "r²SCAN, by Fröhlich's model and Feynman's solution of it, from the band masses, the Born charges and the vibrations at Γ", "program": "dft", "known_error": "In our tests on six simple semiconductors and halides, the electrons' coupling lay within 20% of the value that follows from measurements in five (listed by Devreese, arXiv:cond-mat/0004497) and was half of it in CuCl (whose measured phonon we took from memory), and holes, edges of d or f bands and compounds of Pb, Bi or Po weren't tested."}, "notes": ["Spin–orbit coupling is left out. Where an edge is made of the levels of Au, other than s levels, it can change that carrier's mass severalfold, and the other values change with the mass.", "Masses are in electron masses, at the polar phonons' energy from each band edge, and α is the Fröhlich coupling. The model leaves out short-range forces, which can trap a carrier whatever its α.", "Here k is in the reciprocal vectors of the cell that is given.", "The remaining notes are on the crystal's structure and ground state.", "In our tests on compounds of Rh, Ir, Pd, Pt or Au with oxygen or a halogen, the gap in r²SCAN was typically 30 to 50% narrower than HSE06's, which may itself be too wide.", "With spin–orbit coupling a gap in r²SCAN is usually too narrow, so it needn't be nearer the real one than the gap without."], "caution": "Some of these results are doubtful; see the notes after them.", "structure": {"cell": {"a": 13.985, "b": 7.355, "c": 9.844, "beta": 122.24}, "sites": [["Au", "4c", 0.25, 0.25, 0], ["V", "4e", 0, 0.5008, 0.25], ["V", "8f", 0.102, 0.1388, 0.1592], ["O", "4a", 0, 0, 0], ["O", "8f", 0.049, 0.3644, 0.1568], ["O", "8f", 0.1024, 0.3692, 0.8965], ["O", "8f", 0.1334, 0.05, 0.3252], ["O", "8f", 0.2284, 0.1524, 0.1687]], "relaxed_in": "r²SCAN", "starting_structure": "a calculated one from the Alexandria database"}, "values": {"electron_frohlich_coupling": 1.63, "electron_polaron_binding_meV": 147, "electron_polaron_mass_m_e": 2.2, "hole_frohlich_coupling": null, "hole_polaron_binding_meV": null, "hole_polaron_mass_m_e": null, "mean_longitudinal_polar_phonon_meV": 88}, "ground_state": {"method": "r²SCAN", "program": "dft", "energy_above_hull_meV_per_atom": 46, "magnetic_order": "none"}, "notes_on_the_results": {"notes": ["ε∞ is 4.48 and ε₀ is 7.98, and 1/ε∞ − 1/ε₀, as a mean over directions, is 0.0974. The longitudinal polar modes that screen most lie between 39 and 130 meV. One mean stands for them only roughly.", "Electrons, at Γ: the conductivity mass is 1.5, and α uses ⟨√m⟩² = 1.7. Summed over the polar modes, α is 1.63, and with a mean phonon of 88 meV the length √(ħ/2mω) is 5.1 Å. That is only a few atomic spacings, so the model's values are rough. The polaron is bound by 147 meV, and its mass is 2.2. With the band's anisotropy, the coupling is taken to add to the polaron's mass as α = 1.87 would in a round band. By direction and band, the masses run from about 1.1 to 4.0 or more, so one mass stands for them only roughly.", "Holes, at the zone-boundary point k = (0.5, 0.5, −0.5): the conductivity mass is 1.7, and α uses ⟨√m⟩² = 3.5. Summed over the polar modes, α is 2.47, and with a mean phonon of 86 meV the length √(ħ/2mω) is 3.6 Å. The polaron is bound by 220 meV, and its mass is 3.3. With the band's anisotropy, the coupling is taken to add to the polaron's mass as α = 3.24 would in a round band. By direction and band, the masses run from about 0.76 to 55 or more, so one mass stands for them only roughly. So heavy a carrier, with so short a length, may really be a small polaron, which this model doesn't describe. None of these numbers for the holes counts as a value, since in r²SCAN another valley at a point near k = (0.04, 0.38, −0.04), or a flat stretch of the band, lies within 0.05 eV of their edge, and the model leaves that out.", "The lowest vibration at Γ, at 22 cm⁻¹, is too near zero to tell whether the crystal would distort."]}, "run_times": {"this_property": ["r²SCAN DFPT Γ-point phonons, permittivity and Born charges with their ground state (26 atoms, 36 k-points, further k-points of its own for the field's response): 2.1 min on 16 vCPUs (Intel Xeon).", "r²SCAN single point with band energies, 4 runs (26 atoms, 3×3×3 k-mesh): from 13 s (bands at 20 k-points) to 44 s (bands at 189 k-points) on 16 vCPUs (Intel Xeon), summing to 99 s.", "Together these used 60 vCPU-minutes."]}}